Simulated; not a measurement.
{"formula": "AgCuSc2O4", "space_group": "P-6m2", "property": "electronic permittivity and Born charges", "method": {"name": "HSE06 perturbation theory, with the ions held, on the structure from r²SCAN", "program": "dft", "known_error": "In our tests of HSE06 on 19 crystals without moments, the electronic permittivity was typically 2% from the measured one, and at worst 35% too low."}, "notes": ["The indices and the reflectance, at normal incidence, hold well below the gap and above the vibrations, and the polarisability is by Clausius and Mossotti's relation. A single permittivity is a mean over directions, and the single index and the reflectance follow from the mean electronic permittivity. The principal indices are listed lowest first, and the birefringence is their spread.", "Tensors have x along a and y in the plane of a and b, and a Born tensor is that of the atom at its site's listed position, with a row for each direction of the field. An element's sites are numbered in the structure's order.", "The structure's stability wasn't tested in HSE06.", "The remaining notes are on the crystal's structure and ground state.", "r²SCAN binds monovalent Cu in oxides too weakly against divalent Cu and the metal, by about 0.1 eV for each Cu atom in our test against measurement. So it makes Cu₂O unstable against CuO and Cu, though the real one is stable.", "r²SCAN puts Cu's and Ag's filled d levels too high, so such a compound's gap is typically 0.8 to 1.5 eV too narrow, and can close."], "values": {"electronic_permittivity": 4.73, "refractive_index": 2.18, "principal_refractive_indices": [2.091, 2.216, 2.216], "birefringence": 0.126, "reflectance_below_the_gap": 0.137, "electronic_polarisability_Å3_per_formula_unit": 14.0, "electronic_permittivity_tensor": [[4.91, 0, 0], [0, 4.91, 0], [0, 0, 4.37]], "born_charges_e": [{"site": "Ag", "mean": 0.94, "tensor": [[0.55, 0, 0], [0, 0.55, 0], [0, 0, 1.72]]}, {"site": "Cu", "mean": 0.71, "tensor": [[0.36, 0, 0], [0, 0.36, 0], [0, 0, 1.41]]}, {"site": "Sc", "mean": 3.82, "tensor": [[4.18, 0, 0], [0, 4.18, 0], [0, 0, 3.1]]}, {"site": "O1", "mean": -2.36}, {"site": "O2", "mean": -2.29, "tensor": [[-2.27, 0, 0], [0, -2.27, 0], [0, 0, -2.31]]}]}, "structure": {"cell": {"a": 3.21, "c": 11.877}, "sites": [["Ag", "1a", 0, 0, 0], ["Cu", "1d", "1/3", "2/3", 0.5], ["Sc", "2i", "2/3", "1/3", 0.2608], ["O", "2g", 0, 0, 0.1748], ["O", "2h", "1/3", "2/3", 0.3467]], "relaxed_in": "r²SCAN", "starting_structure": "a calculated one from the Open Quantum Materials Database"}, "ground_state": {"method": "r²SCAN", "program": "dft", "energy_above_hull_meV_per_atom": 59, "magnetic_order": "none"}, "run_times": {"this_property": ["HSE06 single point (8 atoms, 72 k-points): 13 s on 16 vCPUs (AMD EPYC).", "HSE06 DFPT permittivity and Born charges with their ground state (8 atoms, 72 k-points, further k-points of its own for the field's response): 38 s on 16 vCPUs (AMD EPYC).", "Together these used 14 vCPU-minutes."]}}